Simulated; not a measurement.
{"material": "A free film of monoclinic (P2₁/c) HfO2 with (111) faces, 5 layers of cations thick, at its crystal's own lattice, with 3 × (H2O taken up) on each face of the cell", "series": ["A free film of monoclinic (P2₁/c) HfO2 with (111) faces, 5 layers of cations thick, at its crystal's own lattice, with both faces ended alike. What changes is the ending.", "A free film of HfO2 with faces that come from the fluorite cube's {111}, 5 layers of cations thick, at its crystal's own lattice, with 3 × (H2O taken up) on each face of the cell. What changes is the phase and its face.", "A free film of monoclinic (P2₁/c) HfO2 with (111) faces, 5 layers of cations thick, at its crystal's own lattice, with n × (H2O taken up) on each face of the cell. What changes is the number n.", "A free film of a compound in the phase monoclinic (P2₁/c) with (111) faces, 5 layers of cations thick, at its crystal's own lattice, with 3 × (H2O taken up) on each face of the cell. What changes is the compound."], "method": "Plane-wave PAW DFT in VASP 6.6.1, with static nuclei and a 600 eV cutoff, on a neutral periodic film of Hf20O46H12 with 14 Å of vacuum and a dipole correction. It was cut from the crystal's r²SCAN+rVV10 structure (indexed on a cell of 5.087, 5.183 and 5.249 Å at 90.0°, 99.3° and 90.0°), with a face of 7.262 × 7.377 Å at 114.9°. Energies are on a 1×2 k-mesh that is shifted off Γ. Levels are on a 2×2 one with Γ, which can miss a band's edge, and so are HSE06's energies, as differences from r²SCAN+rVV10's. One-shot HSE06 is HSE06's energy and levels on r²SCAN+rVV10's orbitals, without self-consistency. There is no vibrational energy, substrate or electrode. The learned potential PET-MAD, with an electrostatic term of ours, relaxed 633 arrangements of a face on 1 cut of the crystal, with the inside held, and then 46 whole films. With its steps, r²SCAN+rVV10 relaxed 3 structures, and this is the lowest that keeps the phase. The others ended +0.16 and +0.21 eV from it. No larger cell was searched, and no other phase unless the film fell into it. Every atom was free, with no symmetry. The other functionals' values are single points on that structure and on its crystal's. By our own marks, a film keeps its phase if at most a twentieth of its middle layers' bonds break, as few are new, and as vectors they lie within 0.42 Å of the crystal's on average. A bond that moves by over 1.2 Å counts as broken.", "known_errors": ["r²SCAN+rVV10's adsorption energies of water, with no vibrations, against 10 heats measured on oxides' powders: 39% off on average (our mark is 25%), and 10 are too large in size; the changes between them are 59% off (mark 50%), and 26 of 33 go the right way. This missed our marks.", "r²SCAN+rVV10's adsorption energies of water and ammonia, with no vibrations, against 6 from thermal desorption off single faces of TiO2 and MgO: 24% off on average (our mark is 25%), and 5 are too large in size; the changes between them are 40% off (mark 50%), and 6 of 6 go the right way. This met our marks.", "r²SCAN+rVV10's surface energies with water, against 7 measured on powders: 62% off on average (our mark is 25%), and 0 are too large in size; the changes between them are 92% off (mark 50%), and 13 of 17 go the right way. This missed our marks.", "The crystals' ionisation energies in HSE06, one-shot or self-consistent, against 9 from photoemission on oxides and GaN: 7% off on average (our mark is 10%), and 3 are too large in size; the changes between them are 71% off (mark 50%), and 24 of 27 go the right way. This missed our marks.", "A search with twice the effort, from another seed, found a lower form, by over 0.02 J/m², in 3 of 34 films with an ending or moved ions that keep their phase. The largest gain was 0.09 J/m², or 8% of their mean surface energy.", "The records give the forms so found, but a film with no such start may have missed as much.", "With hydrogen on the faces, the levels depend on which of several nearly tied arrangements is lowest. In 33 of our first 94 watered films with several forms, those within 0.1 eV of each other differed by over 0.5 eV in the vacuum's step, and by up to 1.9 eV, or 30% of an ionisation energy.", "In PBEsol, Quantum ESPRESSO's energies for each area differ from VASP's by 1.1% on average, in 82 of our bare films.", "On average over the 348 of our bare HfO2 films that had both, one-shot HSE06 differs from self-consistent HSE06 by 0.3% in the energy for each area, +0.05 eV (+0.6%) in the ionisation energy and +0.13 eV (+2.5%) in the gap.", "Another code, our DFT code, with its own PAW files, puts the polar, antipolar and tetragonal crystals' r²SCAN+rVV10 energies over the monoclinic's within 2.1 meV per cation of VASP's, and within 3.5%."], "thickness_at_the_crystal's_density_nm": 1.41, "r²SCAN+rVV10_phase": "Of the 56 bonds that its middle has as cut, it has broken 0, and it has made 0 new. As vectors they lie 0.04 Å from the crystal's. The coordination there is 6.7. So it keeps its phase.", "energies": {"about": "The film's energy over that of its crystal and the gases, for the area of its two faces, so it's their mean. The cell takes up 6 H2O, as free molecules at 0 K.", "surface_energy_J_per_m2": {"r²SCAN+rVV10": 0.127, "r²SCAN": 0.038, "PBEsol": -0.028, "LDA": -0.211, "one-shot HSE06": 0.095}, "the_compound's_usual_phase": "monoclinic (P2₁/c)", "the_film's_energy_over_that_phase's_crystal_and_the_gases_meV_per_cation": {"r²SCAN+rVV10": 38.4, "r²SCAN": 11.6, "PBEsol": -8.4, "LDA": -63.9, "one-shot HSE06": 28.8}, "coverage": "6.17 × (H2O taken up) per nm²", "energy_of_the_change_from_the_bare_film_eV": {"for": "each (H2O taken up)", "r²SCAN+rVV10": -1.621, "r²SCAN": -1.465, "PBEsol": -1.445, "LDA": -1.875, "one-shot HSE06": -1.27, "methods_agree_on_the_sign": "yes"}}, "r²SCAN+rVV10_stress": {"about": "The film's stress beyond its crystal's, as the mean of its two faces. It's positive where a face would shrink, and x is along the cell's first axis.", "surface_stress_N_per_m": {"xx": 1.88, "yy": -0.26, "xy": -0.65}}, "levels_eV": {"the_top's_vacuum_over_the_bottom's": {"r²SCAN+rVV10": 0.0, "r²SCAN": 0.0, "PBEsol": 0.0, "LDA": 0.0}, "about_the_edges": "Against the vacuum beside each face. The film's own edges are its last filled and first empty levels, wherever in the film they lie. The crystal's edges are those of the bulk, placed by the mean potential at the middle layers' cations, so they leave out surface states and confinement.", "the_film's_own_edges": {"r²SCAN+rVV10": {"top": {"ionisation_energy": 6.69, "electron_affinity": 1.97}, "bottom": {"ionisation_energy": 6.7, "electron_affinity": 1.97}, "gap": 4.72}, "one-shot HSE06": {"top": {"ionisation_energy": 7.43, "electron_affinity": 1.5}, "bottom": {"ionisation_energy": 7.43, "electron_affinity": 1.51}, "gap": 5.92}}, "the_crystal's_edges": {"r²SCAN+rVV10": {"top": {"ionisation_energy": 6.67, "electron_affinity": 2.12}, "bottom": {"ionisation_energy": 6.68, "electron_affinity": 2.12}, "gap": 4.56}, "one-shot HSE06": {"top": {"ionisation_energy": 7.41, "electron_affinity": 1.65}, "bottom": {"ionisation_energy": 7.41, "electron_affinity": 1.66}, "gap": 5.75}}, "change_in_the_crystal's_ionisation_energy_from_the_bare_film_as_the_faces'_mean": {"r²SCAN+rVV10": -0.69, "one-shot HSE06": -0.69, "methods_agree_on_the_sign": "yes"}}, "r²SCAN+rVV10_structure": {"about": "Coordinations are Hoppe's effective ones, with their weighted bond lengths. An anion's charge is Bader's, with its hydrogens'. A face's anions are those down to 1.2 Å under its outer layer of cations.", "space_group_within_0.05_A": "P-1", "its_cut_leaves_two_like_faces": true, "the_crystal": {"coordination": 6.8, "bond_A": 2.125, "bader_charge_e": 2.65, "anions": ["4 O on 3 cations at 2.08 Å, -1.30 e", "4 O on 4 cations at 2.19 Å, -1.35 e"]}, "layers_of_cations_from_the_top": {"coordination": [6.5, 6.7, 6.7, 6.7, 6.5], "bond_A": [2.124, 2.122, 2.123, 2.122, 2.124], "bader_charge_e": [2.66, 2.65, 2.65, 2.65, 2.66]}, "spacings_between_them_A": [2.821, 2.815, 2.815, 2.821], "their_changes_from_the_crystal's_percent": [0.4, 0.2, 0.2, 0.4], "each_face's_anions_and_any_foreign_ones_inside": {"top": ["4 O on 3 cations at 2.11 Å, -1.31 e", "2 O on 4 cations at 2.17 Å, -1.35 e", "2 OH on 1 cation at 2.09 Å, -0.68 e", "2 OH on 2 cations at 2.13 Å, -0.68 e", "1 OH2 on 1 cation at 2.31 Å, +0.02 e"], "bottom": ["4 O on 3 cations at 2.11 Å, -1.31 e", "2 O on 4 cations at 2.17 Å, -1.35 e", "2 OH on 1 cation at 2.09 Å, -0.68 e", "2 OH on 2 cations at 2.13 Å, -0.68 e", "1 OH2 on 1 cation at 2.31 Å, +0.02 e"]}, "cell_A": [[7.262, 0.0, 0.0], [-3.105, 6.691, 0.0], [0.0, 0.0, 30.0]], "fractional_positions": {"H": "0.0540 0.7542 0.7674; 0.7809 0.4026 0.7661; 0.2630 0.7314 0.7643; 0.5141 0.5974 0.7584; 0.4813 0.3083 0.7415; 0.5058 0.8475 0.7286; 0.0579 0.3061 0.2714; 0.0824 0.8452 0.2585; 0.0497 0.5561 0.2416; 0.3008 0.4220 0.2357; 0.7828 0.7509 0.2339; 0.5097 0.3992 0.2326", "O": "0.1979 0.8256 0.7615; 0.7283 0.4810 0.7490; 0.4125 0.6291 0.7437; 0.3468 0.2422 0.7270; 0.9906 0.3421 0.7154; 0.5452 0.9833 0.7140; 0.9422 0.8545 0.7034; 0.1803 0.6782 0.6722; 0.5778 0.5246 0.6657; 0.1348 0.1682 0.6566; 0.7671 0.2710 0.6480; 0.7041 0.9103 0.6310; 0.3514 0.0070 0.6257; 0.9011 0.6577 0.6178; 0.2986 0.5019 0.6123; 0.5369 0.3338 0.5763; 0.9398 0.1796 0.5705; 0.4841 0.8232 0.5626; 0.1460 0.9326 0.5543; 0.0557 0.5633 0.5397; 0.7152 0.6693 0.5314; 0.2633 0.3226 0.5234; 0.6615 0.1597 0.5171; 0.9022 0.9937 0.4830; 0.3004 0.8309 0.4766; 0.8485 0.4842 0.4686; 0.5080 0.5902 0.4603; 0.4178 0.2209 0.4457; 0.0796 0.3303 0.4374; 0.6240 0.9739 0.4295; 0.0268 0.8197 0.4237; 0.2651 0.6516 0.3877; 0.6626 0.4959 0.3822; 0.2123 0.1465 0.3743; 0.8596 0.2432 0.3690; 0.7967 0.8825 0.3520; 0.4289 0.9853 0.3435; 0.9859 0.6289 0.3343; 0.3834 0.4753 0.3278; 0.6216 0.2990 0.2966; 0.0186 0.1703 0.2861; 0.5732 0.8114 0.2846; 0.2168 0.9114 0.2730; 0.1513 0.5244 0.2563; 0.8354 0.6725 0.2510; 0.3658 0.3277 0.2385", "Hf": "0.2524 0.9789 0.6927; 0.2855 0.4562 0.6870; 0.8334 0.0670 0.6867; 0.8541 0.5318 0.6851; 0.6230 0.6433 0.6001; 0.1849 0.7163 0.5966; 0.6504 0.1169 0.5904; 0.2169 0.1914 0.5882; 0.9850 0.3058 0.5050; 0.5491 0.3780 0.5023; 0.0146 0.7755 0.4977; 0.5787 0.8476 0.4950; 0.3469 0.9621 0.4118; 0.9133 0.0367 0.4096; 0.3788 0.4372 0.4034; 0.9406 0.5103 0.3999; 0.7096 0.6218 0.3149; 0.7303 0.0866 0.3133; 0.2782 0.6973 0.3131; 0.3114 0.1746 0.3073"}}, "run_times": ["a crystal's r²SCAN+rVV10 relaxation in VASP, with steps from PET-MAD (12 atoms): 473 s on 16 vCPUs (AMD EPYC).", "a search of the faces with the learned potential PET-MAD, 5 runs (60 to 78 atoms): 140 to 481 s each on 16 vCPUs (AMD EPYC, Intel Xeon).", "a film's r²SCAN+rVV10 relaxation in VASP, with steps from PET-MAD, 4 runs (60 to 78 atoms): 810 to 1,342 s each on 16 vCPUs (AMD EPYC).", "relaxations with the learned potential PET-MAD, 2 runs (60 to 78 atoms): 49 to 54 s each on 8 vCPUs (AMD EPYC).", "a film's single points in VASP, in r²SCAN+rVV10, r²SCAN, PBEsol and the LDA, with Bader's charges by critic2, 2 runs (60 to 78 atoms): 888 to 1,438 s each on 16 vCPUs (AMD EPYC).", "a film's one-shot HSE06 single point in VASP, after one in r²SCAN+rVV10 (78 atoms): 1,023 s on 32 vCPUs (AMD EPYC).", "a crystal's single points in VASP, in r²SCAN+rVV10, r²SCAN, PBEsol and the LDA, with Bader's charges by critic2 (12 atoms): 330 s on 8 vCPUs (AMD EPYC).", "a crystal's one-shot HSE06 single point in VASP, after one in r²SCAN+rVV10, 2 runs (12 atoms): 135 to 345 s each on 8 vCPUs (AMD EPYC).", "a crystal's single points in VASP, in r²SCAN+rVV10, r²SCAN, PBEsol and the LDA, with Bader's charges by critic2 (12 atoms): 176 s on 16 vCPUs (AMD EPYC).", "a film's one-shot HSE06 single point in VASP, after one in r²SCAN+rVV10 (60 atoms): 1,817 s on 16 vCPUs (AMD EPYC).", "a molecule's r²SCAN+rVV10 relaxation in VASP, and its single points in the other functionals (3 atoms): 457 s on 16 vCPUs (AMD EPYC)."]}